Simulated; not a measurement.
{"series": "AlN with 8 X on cation sites, in a cell of 48 formula units, as a film at 0% strain", "what_changes": "the element X", "about": "These values are gathered from the members' own records, and the series may have further members that aren't given here. A pair of members is compared in the methods that have both. The methods disagree on it if two put it in opposite orders, each by more than any stated margin, and it's otherwise too close to tell if one is within that margin. Signs are counted likewise. A percentage is null where the mean size is within the margin. Agreement between methods doesn't show that they're right.", "quantities": [{"quantity": "the wurtzite phase's gap, in eV", "methods_and_checks": ["DFT, from structures that the learned potential PET-MAD proposed. Each semilocal functional has its own relaxations, and any other method is a single point on those of r²SCAN+rVV10. A film is a bulk cell, strained from its own composition's stress-free wurtzite phase. The gap counts a defect's level. The nearest checks against measurements follow. The HSE06 gap, against AlScN, AlBN, AlYN and ZnMgO films: 12% off on 13 values (mark 10%); the changes are 39% off; 7 of 8 go the right way. This missed our marks."], "members": [{"member": "Sc", "r²SCAN+rVV10": 4.26, "r²SCAN": 4.28, "PBEsol": 3.74, "LDA": 3.72, "HSE06": 5.16}, {"member": "B", "r²SCAN+rVV10": 4.99, "r²SCAN": 5.0, "PBEsol": 4.23, "LDA": 4.48, "HSE06": 5.76}, {"member": "Y", "r²SCAN+rVV10": 3.88, "r²SCAN": 3.9, "PBEsol": 3.25, "LDA": 3.41, "HSE06": 4.65}, {"member": "Gd", "r²SCAN+rVV10": 3.71, "r²SCAN": 3.74, "PBEsol": 3.1, "LDA": 3.23, "HSE06": 4.45}, {"member": "La", "r²SCAN+rVV10": 2.82, "r²SCAN": 2.84, "PBEsol": 2.26, "LDA": 2.36, "HSE06": 3.62}, {"member": "Lu", "r²SCAN+rVV10": 4.15, "r²SCAN": 4.17, "PBEsol": 3.51, "LDA": 3.75, "HSE06": 4.92}, {"member": "In", "r²SCAN+rVV10": 3.42, "r²SCAN": 3.42, "PBEsol": 2.84, "LDA": 3.05, "HSE06": 4.2}], "agreement": {"margin": 0.03, "all methods": {"on_each_member's_sign": {"agree": 7, "disagree": 0}, "on_each_pair's_order": {"agree": 20, "disagree": 0, "too_close_to_tell": 1}}, "r²SCAN against r²SCAN+rVV10": {"on_each_member's_sign": {"agree": 7, "disagree": 0}, "on_each_pair's_order": {"agree": 21, "disagree": 0}, "mean_difference": 0.0171, "mean_absolute_difference_as_percent_of_the_mean_size": 0.4, "mean_absolute_difference_in_changes_between_members_as_percent_of_their_mean_size": 1.3}, "PBEsol against r²SCAN+rVV10": {"on_each_member's_sign": {"agree": 7, "disagree": 0}, "on_each_pair's_order": {"agree": 21, "disagree": 0}, "mean_difference": -0.614, "mean_absolute_difference_as_percent_of_the_mean_size": 15.8, "mean_absolute_difference_in_changes_between_members_as_percent_of_their_mean_size": 10.8}, "LDA against r²SCAN+rVV10": {"on_each_member's_sign": {"agree": 7, "disagree": 0}, "on_each_pair's_order": {"agree": 20, "disagree": 0, "too_close_to_tell": 1}, "mean_difference": -0.461, "mean_absolute_difference_as_percent_of_the_mean_size": 11.9, "mean_absolute_difference_in_changes_between_members_as_percent_of_their_mean_size": 8.7}, "HSE06 against r²SCAN+rVV10": {"on_each_member's_sign": {"agree": 7, "disagree": 0}, "on_each_pair's_order": {"agree": 21, "disagree": 0}, "mean_difference": 0.79, "mean_absolute_difference_as_percent_of_the_mean_size": 20.3, "mean_absolute_difference_in_changes_between_members_as_percent_of_their_mean_size": 6.4}}}, {"quantity": "the barrier to uniform reversal by the layered hexagonal structure, in meV per formula unit", "methods_and_checks": ["DFT, from structures that the learned potential PET-MAD proposed. Each semilocal functional has its own relaxations, and any other method is a single point on those of r²SCAN+rVV10. A film is a bulk cell, strained from its own composition's stress-free wurtzite phase. A barrier is its top over the starting state, so it leaves out the larger climb from any lower structure on the way. Barriers have no measured values. The nearest checks against measurements follow, for r²SCAN+rVV10. The steepest slope of a uniform reversal's energy against its polarisation, in stress-free cells, against alloy films' coercive fields: 4.0 times as large on 9 values (mark 50%). This missed our marks. In clamped AlScN it's 6 times. Films switch by nuclei and moving walls. That slope's relative changes, against those of coercive fields: the changes are 39% off; 12 of 14 go the right way. This met our marks."], "members": [{"member": "Sc", "r²SCAN+rVV10": 330.3, "r²SCAN": 337.5, "PBEsol": 288.5, "LDA": 289.0, "HSE06": 327.2}, {"member": "B", "r²SCAN+rVV10": 364.4, "r²SCAN": 359.0, "PBEsol": 351.7, "LDA": 366.6, "HSE06": 360.9}, {"member": "Y", "r²SCAN+rVV10": 399.2, "r²SCAN": 402.1, "PBEsol": 355.3, "LDA": 364.3, "HSE06": 390.7}, {"member": "Gd", "r²SCAN+rVV10": 429.8, "r²SCAN": 430.0, "PBEsol": 387.1, "LDA": 399.2, "HSE06": 424.9}, {"member": "La", "r²SCAN+rVV10": 436.2, "r²SCAN": 428.6, "PBEsol": 410.4, "LDA": 424.4, "HSE06": 431.5}, {"member": "Lu", "r²SCAN+rVV10": 381.4, "r²SCAN": 386.7, "PBEsol": 340.2, "LDA": 345.8, "HSE06": 387.4}, {"member": "In", "r²SCAN+rVV10": 508.9, "r²SCAN": 509.8, "PBEsol": 474.0, "LDA": 489.6, "HSE06": 503.7}], "agreement": {"margin": 2.0, "all methods": {"on_each_member's_sign": {"agree": 7, "disagree": 0}, "on_each_pair's_order": {"agree": 18, "disagree": 2, "too_close_to_tell": 1}}, "r²SCAN against r²SCAN+rVV10": {"on_each_member's_sign": {"agree": 7, "disagree": 0}, "on_each_pair's_order": {"agree": 20, "disagree": 0, "too_close_to_tell": 1}, "mean_difference": 0.5, "mean_absolute_difference_as_percent_of_the_mean_size": 1.0, "mean_absolute_difference_in_changes_between_members_as_percent_of_their_mean_size": 9.4}, "PBEsol against r²SCAN+rVV10": {"on_each_member's_sign": {"agree": 7, "disagree": 0}, "on_each_pair's_order": {"agree": 20, "disagree": 1}, "mean_difference": -34.7, "mean_absolute_difference_as_percent_of_the_mean_size": 8.5, "mean_absolute_difference_in_changes_between_members_as_percent_of_their_mean_size": 18.5}, "LDA against r²SCAN+rVV10": {"on_each_member's_sign": {"agree": 7, "disagree": 0}, "on_each_pair's_order": {"agree": 19, "disagree": 2}, "mean_difference": -24.5, "mean_absolute_difference_as_percent_of_the_mean_size": 6.2, "mean_absolute_difference_in_changes_between_members_as_percent_of_their_mean_size": 26.6}, "HSE06 against r²SCAN+rVV10": {"on_each_member's_sign": {"agree": 7, "disagree": 0}, "on_each_pair's_order": {"agree": 21, "disagree": 0}, "mean_difference": -3.41, "mean_absolute_difference_as_percent_of_the_mean_size": 1.3, "mean_absolute_difference_in_changes_between_members_as_percent_of_their_mean_size": 6.7}}}, {"quantity": "the barrier on the lowest free path found, in meV per formula unit", "methods_and_checks": ["DFT, from structures that the learned potential PET-MAD proposed. Each semilocal functional has its own relaxations, and any other method is a single point on those of r²SCAN+rVV10. A film is a bulk cell, strained from its own composition's stress-free wurtzite phase. A barrier is its top over the starting state, so it leaves out the larger climb from any lower structure on the way. On a free path the rows of atoms needn't reverse in step, so its barrier depends on the cell's size. The main method is r²SCAN+rVV10. The other methods have only the saddle that is highest in the main one. Barriers have no measured values. The nearest checks against measurements follow, for r²SCAN+rVV10. The steepest slope of a uniform reversal's energy against its polarisation, in stress-free cells, against alloy films' coercive fields: 4.0 times as large on 9 values (mark 50%). This missed our marks. In clamped AlScN it's 6 times. Films switch by nuclei and moving walls. That slope's relative changes, against those of coercive fields: the changes are 39% off; 12 of 14 go the right way. This met our marks."], "members": [{"member": "Sc", "r²SCAN+rVV10": 77.8, "r²SCAN": 74.7, "PBEsol": 75.0, "LDA": 77.9, "HSE06": 74.6}, {"member": "B", "r²SCAN+rVV10": 81.6, "r²SCAN": 77.9, "PBEsol": 79.5, "LDA": 83.3, "HSE06": 77.9}, {"member": "Y", "r²SCAN+rVV10": 60.7, "r²SCAN": 56.4, "PBEsol": 61.3, "LDA": 64.3, "HSE06": 56.1}, {"member": "Gd", "r²SCAN+rVV10": 64.3, "r²SCAN": 60.3, "PBEsol": 63.1, "LDA": 66.3, "HSE06": 60.1}, {"member": "La", "r²SCAN+rVV10": 44.3, "r²SCAN": 40.5, "PBEsol": 44.7, "LDA": 46.6, "HSE06": 40.4}, {"member": "Lu", "r²SCAN+rVV10": 77.0, "r²SCAN": 73.0, "PBEsol": 75.2, "LDA": 78.9, "HSE06": 72.0}, {"member": "In", "r²SCAN+rVV10": 103.0, "r²SCAN": 98.8, "PBEsol": 99.5, "LDA": 104.0, "HSE06": 98.9}], "agreement": {"margin": 2.0, "all methods": {"on_each_member's_sign": {"agree": 7, "disagree": 0}, "on_each_pair's_order": {"agree": 19, "disagree": 0, "too_close_to_tell": 2}}, "r²SCAN against r²SCAN+rVV10": {"on_each_member's_sign": {"agree": 7, "disagree": 0}, "on_each_pair's_order": {"agree": 20, "disagree": 0, "too_close_to_tell": 1}, "mean_difference": -3.87, "mean_absolute_difference_as_percent_of_the_mean_size": 5.3, "mean_absolute_difference_in_changes_between_members_as_percent_of_their_mean_size": 2.1}, "PBEsol against r²SCAN+rVV10": {"on_each_member's_sign": {"agree": 7, "disagree": 0}, "on_each_pair's_order": {"agree": 19, "disagree": 0, "too_close_to_tell": 2}, "mean_difference": -1.49, "mean_absolute_difference_as_percent_of_the_mean_size": 2.4, "mean_absolute_difference_in_changes_between_members_as_percent_of_their_mean_size": 8.5}, "LDA against r²SCAN+rVV10": {"on_each_member's_sign": {"agree": 7, "disagree": 0}, "on_each_pair's_order": {"agree": 19, "disagree": 0, "too_close_to_tell": 2}, "mean_difference": 1.8, "mean_absolute_difference_as_percent_of_the_mean_size": 2.5, "mean_absolute_difference_in_changes_between_members_as_percent_of_their_mean_size": 5.8}, "HSE06 against r²SCAN+rVV10": {"on_each_member's_sign": {"agree": 7, "disagree": 0}, "on_each_pair's_order": {"agree": 20, "disagree": 0, "too_close_to_tell": 1}, "mean_difference": -4.1, "mean_absolute_difference_as_percent_of_the_mean_size": 5.6, "mean_absolute_difference_in_changes_between_members_as_percent_of_their_mean_size": 3.2}}}, {"quantity": "the polarisation that reverses by the layered hexagonal structure, in μC/cm²", "methods_and_checks": ["DFT, from structures that the learned potential PET-MAD proposed. Each semilocal functional has its own relaxations, and any other method is a single point on those of r²SCAN+rVV10. A film is a bulk cell, strained from its own composition's stress-free wurtzite phase. The nearest checks against measurements follow, for r²SCAN+rVV10. The polarisation, against the remanent one of AlScN, AlBN, AlYN, AlGdN, GaScN and ZnMgO films: 7% off on 15 values (mark 10%); the changes are 37% off; 6 of 6 go the right way. This met our marks."], "members": [{"member": "Sc", "r²SCAN+rVV10": 123.5, "r²SCAN": 123.5, "PBEsol": 122.3, "LDA": 123.8}, {"member": "B", "r²SCAN+rVV10": 143.3, "r²SCAN": 143.0, "PBEsol": 142.2, "LDA": 144.5}, {"member": "Y", "r²SCAN+rVV10": 120.2, "r²SCAN": 120.1, "PBEsol": 119.0, "LDA": 120.7}, {"member": "Gd", "r²SCAN+rVV10": 121.3, "r²SCAN": 121.1, "PBEsol": 120.2, "LDA": 122.0}, {"member": "La", "r²SCAN+rVV10": 122.3, "r²SCAN": 121.9, "PBEsol": 121.1, "LDA": 123.1}, {"member": "Lu", "r²SCAN+rVV10": 121.9, "r²SCAN": 121.8, "PBEsol": 120.9, "LDA": 122.7}, {"member": "In", "r²SCAN+rVV10": 130.4, "r²SCAN": 130.1, "PBEsol": 129.9, "LDA": 132.1}], "agreement": {"margin": 0.3, "all methods": {"on_each_member's_sign": {"agree": 7, "disagree": 0}, "on_each_pair's_order": {"agree": 20, "disagree": 0, "too_close_to_tell": 1}}, "r²SCAN against r²SCAN+rVV10": {"on_each_member's_sign": {"agree": 7, "disagree": 0}, "on_each_pair's_order": {"agree": 20, "disagree": 0, "too_close_to_tell": 1}, "mean_difference": -0.2, "mean_absolute_difference_as_percent_of_the_mean_size": 0.2, "mean_absolute_difference_in_changes_between_members_as_percent_of_their_mean_size": 2.0}, "PBEsol against r²SCAN+rVV10": {"on_each_member's_sign": {"agree": 7, "disagree": 0}, "on_each_pair's_order": {"agree": 20, "disagree": 0, "too_close_to_tell": 1}, "mean_difference": -1.04, "mean_absolute_difference_as_percent_of_the_mean_size": 0.8, "mean_absolute_difference_in_changes_between_members_as_percent_of_their_mean_size": 2.9}, "LDA against r²SCAN+rVV10": {"on_each_member's_sign": {"agree": 7, "disagree": 0}, "on_each_pair's_order": {"agree": 21, "disagree": 0}, "mean_difference": 0.857, "mean_absolute_difference_as_percent_of_the_mean_size": 0.7, "mean_absolute_difference_in_changes_between_members_as_percent_of_their_mean_size": 6.4}}}]}